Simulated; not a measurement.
{"formula": "K2MnF4", "space_group": "I4/mmm", "property": "orbital make-up of the electronic states", "method": {"name": "r²SCAN+U (U = 1.7 eV on Mn), with Löwdin's projections of the states", "program": "our DFT code", "known_error": "In our tests on eleven compounds of Cr to Ni, VASP's U, which acts on other orbitals than our DFT code's, gave the d states 1 to 9 points more of the valence edge, in one made the lowest empty state another band's, and moved the d states' centre up by up to 0.4 eV and the anion's p down by up to 0.6 in the five where those were compared, while another choice of orbitals often changes a share by 10 to 60% of itself."}, "notes": ["Our DFT code projects the states on free atoms' orbitals, made orthogonal by Löwdin's method, and our own script averages over energy, so counts and shares are approximate.", "A shell's centre is the mean energy of the middle 80% of its filled states, over all its element's atoms, and its marks are the means around their 10% and 90% points. Its count includes its share of the bonds, so a formally empty shell has one too.", "What a shell has below the lowest energy that is counted, as in the 2s bands of N, O and F, is left out, so its count can be short.", "Energies are from the valence-band top, and states are counted down to −12 eV, or −17 for K 3p. A shell may have gaps between its marks, so its centre is a mean and needn't be a level. Weight in a distant band can pull a mark far out, and the centre too.", "The U lowers the filled states of the shell that it acts on and raises the empty ones, so these figures depend on its size.", "The shares of the highest filled and the lowest empty state are means over any states that are degenerate with them. Those within 0.3 eV can differ, since a flatter band nearby can outweigh that state.", "The remaining notes are on the crystal's structure and ground state.", "In our tests on five chlorides and bromides, the gap in r²SCAN with a U was up to 1.5 eV too narrow. We have tested no fluoride, whose gap may be several eV too narrow.", "r²SCAN+U can choose the wrong magnetic order, or give one to a crystal that really has none."], "caution": "Some of these results are doubtful; see the notes after them.", "structure": {"cell": {"a": 4.176, "c": 13.204}, "sites": [["K", "4e", 0, 0, 0.3546], ["Mn", "2a", 0, 0, 0], ["F", "4c", 0, 0.5, 0], ["F", "4e", 0, 0, 0.1597]], "relaxed_in": "r²SCAN+U (U = 1.7 eV on Mn)", "starting_structure": "a calculated one from the Materials Project"}, "values": {"filled_shells": {"K 3p": {"electrons_per_atom": 6.0, "centre_eV": -12.77, "lower_mark_eV": -12.9, "upper_mark_eV": -12.7}, "Mn 3d": {"electrons_per_atom": 5.2, "centre_eV": -1.76, "lower_mark_eV": -5.1, "upper_mark_eV": -0.1}, "F 2p": {"electrons_per_atom": 5.8, "centre_eV": -4.08, "lower_mark_eV": -5.5, "upper_mark_eV": -3.0}}, "shares_within_0.3_eV_of_the_valence_band_top_percent": {"Mn 3d": 71, "F 2p": 26, "the rest": 3}, "shares_within_0.3_eV_of_the_conduction_band_bottom_percent": {"F 2p": 1, "the rest": 99}, "shares_of_the_highest_filled_state_percent": {"Mn 3d": 68, "F 2p": 30, "the rest": 2}, "shares_of_the_lowest_empty_state_percent": {"the rest": 100}}, "ground_state": {"method": "r²SCAN+U", "program": "our DFT code", "energy_above_hull_meV_per_atom": 1, "magnetic_order": "antiferromagnetic"}, "notes_on_the_results": {"notes": ["The highest energy at which K 3p holds most of the states is −12.62 eV, and the next band begins 6.00 eV above that.", "The rest of the states lies in shells that aren't named, such as most elements' outer s, or in no orbital, as between the atoms. At the conduction-band bottom it is so large that the named shells are a poor description. Most metals' empty p shells aren't projected on, so their neighbours' counts and shares take in part of that weight.", "The remaining notes are on the crystal's structure and ground state.", "Learned potentials relaxed some other structures of this formula and put them higher, and DFT didn't calculate them, so one may still be lower."]}, "run_times": {"this_property": ["Our DFT code, r²SCAN+U single point with density of states (14 atoms, 5×5×5 k-mesh, 1,210-point k-mesh for the density of states, spin-polarised): 42 s on 16 vCPUs (AMD EPYC)."]}}